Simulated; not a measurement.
{"formula": "Ti5Sb3", "space_group": "P6_3/mcm", "property": "plasma frequency and Fermi velocity", "method": {"name": "r²SCAN", "program": "The DFT code and BoltzTraP2 26.3.1", "known_error": "In our tests on 28 metals, its plasma frequencies missed the measured ones by 13% in the median and were mostly too high, most of all in the magnets Fe and FeSn, at 1.7 and 2.6 times the measured."}, "notes": ["BoltzTraP2 interpolated the bands from 390 irreducible k-points. The sums over the Fermi surface are at 300 K, without spin–orbit coupling. The plasma frequency is Drude's, unscreened. All electrons are taken to have one mean free path λ, which isn't calculated. Correlations that make electrons heavier are left out.", "These are the figures of the magnetic order that is given, and can change much with that order.", "The remaining notes are on the crystal's structure and ground state.", "r²SCAN can give a metal moments that are too large, or that the real one lacks, and can choose the wrong order."], "values": {"plasma_frequency_eV": 2.13, "rms_fermi_velocity_1e5_m_per_s": 2.16, "resistivity_times_mean_free_path_1e-16_ohm_m2": 27.9, "lowest_plasma_frequency_eV": 1.63, "highest_plasma_frequency_eV": 2.88, "resistivity_times_mean_free_path_along_best_axis_1e-16_ohm_m2": 17.8, "resistivity_times_mean_free_path_along_worst_axis_1e-16_ohm_m2": 39.0, "spin_polarisation_of_current_percent": -35}, "structure": {"cell": {"a": 8.042, "c": 5.425}, "sites": [["Ti", "4d", "1/3", "2/3", 0], ["Ti", "6g", 0.2572, 0, 0.25], ["Sb", "6g", 0.6164, 0, 0.25]], "relaxed_in": "r²SCAN", "starting_structure": "a guess, made by putting other elements into another crystal's structure, and relaxing or resizing it with learned potentials"}, "ground_state": {"method": "r²SCAN", "program": "dft", "energy_above_hull_meV_per_atom": 18, "magnetic_order": "ferromagnetic"}, "notes_on_the_results": {"notes": ["The plasma frequency is 1.63 eV in the ab plane and 2.88 along c, with a root mean square of 2.13.", "The resistivity times λ is 39.0 × 10⁻¹⁶ Ω m² in the ab plane and 17.8 along c, with a harmonic mean of 27.9.", "The mean plasma frequency is 1.21 eV for the majority spin and 1.75 eV for the minority spin, which add in squares. In these sums the two spins have 0.46 and 0.25 states per eV and atom, with root-mean-square velocities of 1.53 and 3.01 × 10⁵ m/s. With one relaxation time, the current's spin polarisation is 35%, in favour of the minority spin.", "The remaining notes are on the crystal's structure and ground state.", "The crystal lies 18 meV per atom above another structure of this formula, a measured one (COD 1527140) in space group Pnma."]}, "run_times": {"this_property": ["r²SCAN single point with band energies, 7 runs (16 atoms, 324 k-points, spin-polarised): from 32 s (bands at 35 k-points) to 2.5 min (bands at 320 k-points) on 16 vCPUs, summing to 7.9 min.", "BoltzTraP2, band interpolation and Boltzmann transport, 4 runs (16 atoms): from 3 s (19 bands, 35 irreducible k-points) to 5 s (20 bands, 390 irreducible k-points) on 4 vCPUs (AMD EPYC), summing to 14 s.", "Together these used 2.1 vCPU-hours."]}}